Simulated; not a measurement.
{"formula": "BaSr2Au", "space_group": "R3m", "property": "plasma frequency and Fermi velocity", "method": {"name": "r²SCAN", "program": "The DFT code and BoltzTraP2 26.3.1", "known_error": "In our tests on 28 metals, its plasma frequencies missed the measured ones by 13% in the median and were mostly too high, most of all in the magnets Fe and FeSn, at 1.7 and 2.6 times the measured."}, "notes": ["BoltzTraP2 interpolated the bands from 10621 irreducible k-points. The sums over the Fermi surface are at 300 K, without spin–orbit coupling. The plasma frequency is Drude's, unscreened. All electrons are taken to have one mean free path λ, which isn't calculated. Correlations that make electrons heavier are left out.", "These are the figures of the magnetic order that is given, and can change much with that order.", "The remaining notes are on the crystal's structure and ground state.", "r²SCAN can give a metal moments that are too large, or that the real one lacks, and can choose the wrong order."], "caution": "Some of these results are doubtful; see the notes after them.", "values": {"plasma_frequency_eV": 0.53, "rms_fermi_velocity_1e5_m_per_s": 2.37, "resistivity_times_mean_free_path_1e-16_ohm_m2": 524, "lowest_plasma_frequency_eV": 0.22, "highest_plasma_frequency_eV": 0.63, "resistivity_times_mean_free_path_along_best_axis_1e-16_ohm_m2": 394, "resistivity_times_mean_free_path_along_worst_axis_1e-16_ohm_m2": null}, "structure": {"cell": {"a": 4.542, "c": 32.578}, "sites": [["Ba", "3a", 0, 0, 0], ["Sr", "3a", 0, 0, 0.2197], ["Sr", "3a", 0, 0, 0.4485], ["Au", "3a", 0, 0, 0.8342]], "relaxed_in": "r²SCAN", "starting_structure": "a calculated one from the Alexandria database"}, "ground_state": {"method": "r²SCAN", "program": "dft", "energy_above_hull_meV_per_atom": 23, "magnetic_order": "antiferromagnetic"}, "notes_on_the_results": {"notes": ["The plasma frequency is 0.63 eV in the ab plane and 0.22 along c, with a root mean square of 0.53. On their own k-mesh, these sums have 0.094 states per eV and atom at the Fermi level.", "The resistivity times λ is 394 × 10⁻¹⁶ Ω m² in the ab plane and 1500 along c, with a harmonic mean of 524. A product of over 999 isn't given as a value, since it is only rough, and the k-mesh's noise can make it far too low.", "These figures aren't quite converged: between the two densest k-meshes that were used, the lowest, the middle and the highest plasma frequency differ by 0.00, 0.02 and 0.02 eV, and their root mean square by 3%.", "In this method it has few carriers, whose number rests on a slight overlap of the bands, so these figures are only rough.", "The remaining notes are on the crystal's structure and ground state.", "Spin–orbit coupling takes the ground state's density of states at the Fermi level from 0.12 to 1.15 per eV per atom. So large a change may come from a sharp peak, and is then unreliable."]}, "run_times": {"this_property": ["r²SCAN single point with band energies, 29 runs (8 atoms, 121 k-points, spin-polarised): from 21 s (bands at 28 k-points) to 5.2 min (bands at 762 k-points) on 16 vCPUs (Intel Xeon), summing to 78 min.", "BoltzTraP2, band interpolation and Boltzmann transport, 5 runs (8 atoms): from 4 s (14 bands, 28 irreducible k-points) to 11 s (18 bands, 1,169 irreducible k-points) on 4 vCPUs (Intel Xeon), summing to 29 s.", "BoltzTraP2, band interpolation and Boltzmann transport, 2 runs (8 atoms, 18 bands): 58 s (3,813 irreducible k-points) and 7.2 min (10,621 irreducible k-points) on 32 vCPUs (Intel Xeon).", "Together these used 25 vCPU-hours."]}}